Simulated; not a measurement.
{"what": "Modifying a surface, as before an etch: added F, on bare Ru(10-10)", "coverage": "8 F atoms in the cell, which is 8.7 per nm², or 1 for each (1×1) cell of the unreconstructed face", "series": "The coverage changes, through 1, 2, 4, 6, 8, 12, 16 and 24 in the cell.", "method": "Plane-wave PAW DFT in our DFT code, with a smooth cutoff centred on 570 eV, a shifted 3×4 mesh, a dipole correction, and Gaussian smearing of 0.2 eV, extrapolated to zero. Slabs and gases were relaxed in r²SCAN+rVV10. RPBE and rev-vdW-DF2 are single points on the r²SCAN+rVV10 structures and lattice, and of those only rev-vdW-DF2 has dispersion. The cell keeps the untreated lattice, so a modified layer can be strained. Energies have no zero-point, thermal or spin–orbit terms, and none is a barrier. Each slab's energy had a search for lower electronic states, spin-polarised ones included. Each gas is the lowest of a few shapes, in each functional's own lowest spin, which needn't be the measured ground state.", "starting_surface": "Ru₆₄, over 91.7 Å². The slab was cut from the bulk crystal, with 8 atomic layers. The lowest 2 are held at the bulk's places.", "search": "Basin hopping with short anneals, on the learned potentials PET-MAD-XS and PET-MAD-S (1.6), which have no spin, tried 11,809 structures, with the added atoms on the surface, in its bonds and beneath it. The lowest structures with other added elements were also tried here, first on a learned potential. The surface's own atoms could move, but none was added or lost. A structure didn't count if a molecule had come off, if two like added atoms had bonded, if one lay among the held atoms, or if it stood over 6 Å above the starting top. DFT calculated 18 of them and relaxed 12, with PET-MAD-S choosing the optimiser's steps. The lowest in this cell needn't be the real surface's form, nor one that it can reach.", "known_errors": "This kind's check against measurements passed for structures, and missed for energies and levels. In r²SCAN+rVV10, 25 bond lengths of adatoms on metals, Si and Ge were off by a mean 1.3% (0.03 Å), and the commonest site was right in all 30 layers, though for I on Ni(100) the lowest structure was a rebuilt one, and not the measured overlayer. It overbound H, O, Cl and I on metals by a mean 12% of the bond to the free atom (0.41 eV in 14 cases, against a mark of 8%), and by 28% in the four with a halogen. On those 14, rev-vdW-DF2 erred by 12% and RPBE by 5%. They take the lowest calculated coverage, which can be below the measured one. In r²SCAN+rVV10, eight changes of a work function, ionisation energy or electron affinity were off by a mean 38% (0.51 eV, against a mark of 25%), and 11 of 12 measured signs were right. The largest error was 87% (2.6 eV), for O on diamond, where the search found a rebuilt layer that the real surface needn't have. Against nine measured enthalpies of reactions among main-group gases, the bare electronic energies were off by a mean 2% (0.16 eV) in r²SCAN+rVV10, 8% in RPBE, 5% in rev-vdW-DF2 and 2% in HSE06. Against four of tungsten's fluorides, which also lack spin–orbit coupling, r²SCAN+rVV10 overbound by a mean 7% (0.9 eV). Removal energies haven't been checked against measurements, and aren't etch rates. They can jump by several eV between coverages, with how well the hole heals. Of about 1,600 whose remaining atoms another calculation also reached, a fifth were over 10% lower with the rest in its lowest known form. RPBE's removal energies can be far below the others'. In one test each on Si, TiN and HfO₂, relaxing the slabs in RPBE at its own volume raised them by 1, 5 and 19% (up to 0.65 eV), which closed under a fifth of that difference. A second search, twice as hard and from another seed, ended over 0.05 eV a cell above or below the first in 3 of 78 plain overlayers, and in 33 of 76 rebuilt layers. Those 33 differed by a median 3% of the mean reaction energy (0.04 eV), and four by over 10%. On the same structures and one k-point, VASP differed from our DFT code by a mean 0.7% in both 173 reaction energies (0.01 eV) and 100 removal energies (0.03 eV).", "doubts": ["Some of these results are doubtful; see the notes after them."], "lowest_structure_in_r²SCAN+rVV10": "The added atoms lie on the surface, and break none of its back bonds.", "reaction_energies_eV (negative is downhill)": [{"reaction": "1/2 F₂(g) → F(surface)", "mean_from_the_starting_surface": {"r²SCAN+rVV10": -3.39, "RPBE": -2.81, "rev-vdW-DF2": -3.14}, "methods_on_its_sign": "they agree", "mean_from_6_to_8_in_the_cell": {"r²SCAN+rVV10": -3.17, "RPBE": -2.46, "rev-vdW-DF2": -2.85}}, {"reaction": "F(g) → F(surface)", "mean_from_the_starting_surface": {"r²SCAN+rVV10": -4.26, "RPBE": -3.78, "rev-vdW-DF2": -4.31}, "methods_on_its_sign": "they agree"}, {"reaction": "HF(g) → F(surface) + 1/2 H₂(g)", "mean_from_the_starting_surface": {"r²SCAN+rVV10": -0.58, "RPBE": -0.11, "rev-vdW-DF2": -0.43}, "methods_on_its_sign": "they agree"}], "taking_off_an_atom": {"about": "The energy to take one atom of the surface into the gas, alone or with ligands from within 5 Å. PET-MAD-S ranked up to 12 unlike atoms that have enough within that reach, mostly with only their own and the nearest others, and DFT relaxed what the easiest of those left behind. That had no further search, so each value is an upper bound on its reaction's energy in this cell. A lone atom was taken from a modified site. Bonds and moves are net changes, since a like atom can drop into the hole. Only these products were tried.", "from_this_surface": [{"leaves_as": "Ru(g)", "its_unpaired_electrons_in_r²SCAN+rVV10": 4, "energy_eV": {"r²SCAN+rVV10": 7.26, "RPBE": 6.29, "rev-vdW-DF2": 7.56}, "methods_on_the_sign": "they agree", "bonds_cut": {"Ru–Ru": 8, "Ru–F": 2}, "net_bonds_gained_by_the_rest": {"Ru–F": 2}, "atoms_tried": 1, "largest_move_of_the_rest_Å": 1.28, "doubts": ["Some of these results are doubtful; see the notes after them."], "notes_on_the_results": {"doubts": ["It's magnetic in r²SCAN+rVV10 (12.7 μB over all atoms) but hardly or not at all in RPBE, so that may be r²SCAN's known excess of magnetism.", "In r²SCAN+rVV10 the program warned of: unconfirmed state.", "In RPBE the program warned of: unconfirmed state.", "In rev-vdW-DF2 the program warned of: unconfirmed state."]}}, {"leaves_as": "RuF₄(g)", "its_unpaired_electrons_in_r²SCAN+rVV10": 4, "energy_eV": {"r²SCAN+rVV10": 7.08, "RPBE": 4.89, "rev-vdW-DF2": 6.78}, "methods_on_the_sign": "they agree", "bonds_cut": {"Ru–Ru": 8, "Ru–F": 6}, "its_ligands": "It had 2 of its 4 ligands, and took 2 from other atoms.", "atoms_tried": 3, "largest_move_of_the_rest_Å": 0.21, "doubts": ["Some of these results are doubtful; see the notes after them."], "with_the_rest_in_its_lowest_known_form": {"about": "Another calculation reached a lower structure of the remaining atoms, by taking Ru off the surface with added F (4 in the cell). Getting there from this one may take several hops, which weren't calculated, or only another order of the spins.", "energy_eV": {"r²SCAN+rVV10": 6.38, "RPBE": 3.76, "rev-vdW-DF2": 5.87}, "doubts": ["Some of these results are doubtful; see the notes after them."], "notes_on_the_results": {"doubts": ["It's magnetic in r²SCAN+rVV10 (13.4 μB over all atoms) but hardly or not at all in RPBE, so that may be r²SCAN's known excess of magnetism.", "In r²SCAN+rVV10 the program warned of: unconfirmed state.", "In RPBE the program warned of: unconfirmed state.", "In rev-vdW-DF2 the program warned of: unconfirmed state."]}}, "notes_on_the_results": {"doubts": ["It's magnetic in r²SCAN+rVV10 (13.5 μB over all atoms) but hardly or not at all in RPBE, so that may be r²SCAN's known excess of magnetism.", "In r²SCAN+rVV10 the program warned of: unconfirmed state.", "In RPBE the program warned of: unconfirmed state.", "In rev-vdW-DF2 the program warned of: unconfirmed state."]}}, {"leaves_as": "RuF₅(g)", "its_unpaired_electrons_in_r²SCAN+rVV10": 3, "energy_eV": {"r²SCAN+rVV10": 7.86, "RPBE": 5.22, "rev-vdW-DF2": 7.22}, "methods_on_the_sign": "they agree", "bonds_cut": {"Ru–Ru": 8, "Ru–F": 8}, "its_ligands": "It had 2 of its 5 ligands, and took 3 from other atoms.", "atoms_tried": 3, "largest_move_of_the_rest_Å": 0.21, "doubts": ["Some of these results are doubtful; see the notes after them."], "notes_on_the_results": {"doubts": ["It's magnetic in r²SCAN+rVV10 (13.5 μB over all atoms) but hardly or not at all in RPBE, so that may be r²SCAN's known excess of magnetism.", "In r²SCAN+rVV10 the program warned of: unconfirmed state.", "In RPBE the program warned of: unconfirmed state.", "In rev-vdW-DF2 the program warned of: unconfirmed state."]}}], "from_the_starting_surface": [{"leaves_as": "Ru(g)", "its_unpaired_electrons_in_r²SCAN+rVV10": 4, "energy_eV": {"r²SCAN+rVV10": 7.91, "RPBE": 6.92, "rev-vdW-DF2": 8.22}, "methods_on_the_sign": "they agree", "bonds_cut": {"Ru–Ru": 8}, "atoms_tried": 3, "largest_move_of_the_rest_Å": 0.07, "doubts": ["Some of these results are doubtful; see the notes after them."], "notes_on_the_results": {"doubts": ["It's magnetic in r²SCAN+rVV10 (13.0 μB over all atoms) but hardly or not at all in RPBE, so that may be r²SCAN's known excess of magnetism.", "In r²SCAN+rVV10 the program warned of: unconfirmed state.", "In RPBE the program warned of: unconfirmed state.", "In rev-vdW-DF2 the program warned of: unconfirmed state."]}}]}, "the_modified_layer": {"about": "All in r²SCAN+rVV10, as means over each group. For the surface's own atoms, two numbers are the values before and after the modification. Bonds are judged by distance. A back bond joins two of the starting surface's atoms, other than H and terminal groups, and counts as broken once it's 25% longer or another atom has gone into it. ICOHP (more negative for a stronger covalent bond, and not a bond energy) and the bond order ICOBI come from our DFT code's own, still provisional projection, and compare only between bonds of the same elements. Bader's charges are left out where their basins are in doubt. Löwdin's depend on the projection, and show only trends.", "added_atoms": [{"atoms": "8 F, bonded to 2 Ru", "height_over_those_Å": 1.53, "Bader_charge_e": -0.6, "Löwdin_charge_e": -0.47, "F–Ru": {"length_Å": 2.048, "ICOHP_eV": -2.4, "ICOBI": 0.27}}], "lowest_and_highest_added_atom_over_the_starting_top_Å": [1.56, 1.76], "mean_distance_to_the_nearest_like_added_atom_Å": {"F": 2.7}, "the_surface's_atoms": [{"atoms": "8 Ru, bonded to 2 F of the added atoms", "rise_Å": 0.13, "Bader_charge_e": [-0.04, 0.49], "change_of_Löwdin_charge_e": 0.42, "size_of_the_Hirshfeld_moment_μB": [0.75, 0.47], "back_bonds_an_atom": {"before": 8.0, "kept": 8.0}, "kept_back_bonds": {"to": "Ru", "length_Å": [2.627, 2.68], "ICOHP_eV": [-1.64, -1.45], "ICOBI": [0.386, 0.348]}}], "broken_back_bonds_in_the_cell": 0, "the_cell's_net_and_summed_absolute_moments_μB": {"before": [-0.0, 13.8], "after": [-0.0, 13.9]}}, "levels_eV": {"work_function_before_and_after": {"r²SCAN+rVV10": [4.86, 6.58], "RPBE": [4.57, 6.22], "rev-vdW-DF2": [5.01, 6.61]}, "its_change": {"r²SCAN+rVV10": 1.72, "RPBE": 1.66, "rev-vdW-DF2": 1.59}}, "other_structures": {"others_that_r²SCAN+rVV10_relaxed_to_within_0.01_to_0.2_eV_a_cell": 7, "some_with_other_sites_or_bonds (which needn't be the next lowest)": [{"r²SCAN+rVV10_energy_above_this_one_eV_a_cell": 0.19, "added_atoms": "4 F bonded to 2 Ru; 4 F bonded to 3 Ru. Broken bonds of the surface's own: 0."}, {"r²SCAN+rVV10_energy_above_this_one_eV_a_cell": 0.8, "added_atoms": "8 F bonded to 2 Ru. Broken bonds of the surface's own: 8. New ones: 3."}]}, "structure": {"about": "Relaxed in r²SCAN+rVV10, in Cartesian Å, and without its 32 deepest atoms.", "cell": [[10.788, 0.0, 0.0], [0.0, 8.504, 0.0], [0.0, 0.0, 27.0]], "added": ["F 1.35 7.45 11.40", "F 6.74 7.45 11.40", "F 1.35 3.22 11.40", "F 6.74 3.22 11.40", "F 4.05 3.14 11.20", "F 9.44 7.43 11.20", "F 4.05 7.43 11.20", "F 9.44 3.14 11.20"], "others": ["Ru 2.59 7.44 9.77", "Ru 0.10 7.44 9.76", "Ru 2.60 3.19 9.76", "Ru 0.10 3.19 9.76", "Ru 5.50 7.44 9.76", "Ru 7.99 7.44 9.76", "Ru 5.50 3.19 9.76", "Ru 7.99 3.19 9.76", "Ru 6.74 1.06 8.91", "Ru 6.74 5.31 8.91", "Ru 1.35 1.06 8.91", "Ru 1.35 5.31 8.91", "Ru 4.05 5.32 8.89", "Ru 9.44 5.32 8.89", "Ru 4.05 1.06 8.89", "Ru 9.44 1.06 8.89", "Ru 9.44 7.44 7.45", "Ru 4.05 7.44 7.45", "Ru 9.44 3.19 7.45", "Ru 4.05 3.19 7.45", "Ru 1.35 7.44 7.42", "Ru 1.35 3.19 7.42", "Ru 6.74 7.44 7.42", "Ru 6.74 3.19 7.42", "Ru 10.78 5.32 6.65", "Ru 2.70 5.31 6.65", "Ru 10.78 1.06 6.65", "Ru 2.70 1.06 6.65", "Ru 8.10 5.32 6.65", "Ru 5.39 5.31 6.65", "Ru 5.39 1.06 6.65", "Ru 8.10 1.06 6.65"]}, "notes_on_the_results": {"doubts": ["It's magnetic in r²SCAN+rVV10 (13.9 μB over all atoms) but hardly or not at all in RPBE, so that may be r²SCAN's known excess of magnetism.", "In r²SCAN+rVV10 the program warned of: unconfirmed state.", "In RPBE the program warned of: unconfirmed state.", "In rev-vdW-DF2 the program warned of: unconfirmed state.", "Of the starting surface: It's magnetic in r²SCAN+rVV10 (13.8 μB over all atoms) but hardly or not at all in RPBE, so that may be r²SCAN's known excess of magnetism."]}, "run_times": ["r²SCAN+rVV10 relaxation of the starting surface in our DFT code, with other functionals' single points (64 atoms): 5,924 s on 16 vCPUs (AMD EPYC).", "r²SCAN+rVV10 relaxations of a gas in our DFT code, with other functionals' single points, 7 runs (1 to 6 atoms): 29 to 1,851 s each on 8 vCPUs (AMD EPYC).", "relaxations with the treatment undone, on the learned potential PET-MAD-S (1.6): 19 s on 32 vCPUs (AMD EPYC).", "r²SCAN+rVV10 relaxations of the surfaces that products leave behind, in our DFT code, with other functionals' single points, 2 runs (63 to 67 atoms): 2,002 to 9,897 s each on 32 vCPUs (AMD EPYC, Intel Xeon).", "basin hopping on the learned potentials PET-MAD-XS and PET-MAD-S (1.6), 2 runs (72 atoms): 716 to 821 s each on 16 vCPUs (AMD EPYC).", "r²SCAN+rVV10 relaxations of a coverage's candidates in our DFT code, with other functionals' single points, 2 runs (72 atoms): 4,200 to 17,169 s each on 32 vCPUs (AMD EPYC, Intel Xeon 6975P-C).", "relaxations with a learned potential, and not DFT (72 atoms): 2 s on one shared H100."]}